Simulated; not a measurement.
{"material": "amorphous SiO₂/largely crystalline HfO₂ with an oxide layer of 50% V and 50% Y, at 3.6×10¹⁴ cations/cm²", "family": "thinner and thicker dipole layers between amorphous silica and largely crystalline hafnia", "design": {"dopant": "V", "codopant": "Y", "share": 50, "cations": 4}, "added_cations_1e14_per_cm2": {"V": 1.81, "Y": 1.81}, "method": "Learned potentials made this structure. NEP89 quenched the two films, and PET-MAD relaxed them, and then, with every mass set to 25 u, melted the middle of the stack at 5000 K, held it at 3200 K for 4.5 ps, cooled it to 1400 K in 9 ps and then to 100 K, and relaxed it. r²SCAN at 500 eV (PAW, Γ point, dipole correction) then relaxed it for up to 12 steps, towards 0.12 eV/Å. Atoms tagged 0 stayed where the potentials put them, and those tagged 2 moved as one body. The undoped stacks' and crystalline oxides' values were calculated beforehand in the DFT code, with the same PAW files. A threshold shift is the vacuum step of a blank, which is the same stack with a layer of HfO₂, less this stack's. The blank's layer has as many cations as this one. What HSE06 adds to the blank is taken from a blank with eight. No cell was tested for whether bonds still join the silica to the hafnia.", "check_against_measurements": "At this dose the method failed its check. With La, Al and Y, mean shifts from the blank were 0.165 V off, where predicting no shift gives 0.166, though the three came out in the measured order. From the stack with no layer, which wasn't the check's zero, they were 0.05 V off. The measured values were interpolated or scaled from other doses, and the other elements and quantities are unchecked at this one. No measured shift was compared for V. Measured with Y alone, in other stacks: −0.14 V for 0.1 nm of its oxide, and −0.22 V for 0.7 nm (Zheng et al., IEEE Transactions on Electron Devices, 2022).", "limits": "There is no silicon channel, gate metal or fixed charge, and the layer was put at the interface by hand. The potentials have no explicit long-range electrostatics. PET-MAD's energies favour large dipoles more than r²SCAN's do, so it probably exaggerates differences between layers. The slab's free faces can set its gap. The melt's height is fixed by an assumed volume for each oxide, which the added thickness mostly repeats.", "note": "This is one small glass. Its step scatters from glass to glass by 0.6 to 1.2 V, depending on the layer, so only the mean of many is a prediction. A state's shares are as the DFT code divides it among the atoms, and another division would give other shares.", "zero_of_the_shifts": "The blank only adds HfO₂ to HfO₂, which should shift nothing, yet its vacuum step lies 0.21 ± 0.05 V from that of the stack with no layer, for an unknown cause. So the zero of these shifts is unsure by about that much, and those from the blank were mostly more negative than the measured ones. This layer's mean shift is negative from the blank and positive from the stack with no layer, so the calculation doesn't show which way it moves a threshold.", "threshold_shift_of_all_cells_V": {"mean": -0.202, "standard_error": 0.075, "cells": 128, "mean_from_the_stack_with_no_layer": 0.011}, "r2SCAN": {"vacuum_step_hafnia_less_silica_eV": -1.924, "slab_gap_eV": 1.969, "highest_filled_state_shares": {"Si": 0.04, "O": 0.94, "Hf": 0.01, "Y": 0.01, "V": 0.0}, "lowest_empty_state_shares": {"Si": 0.0, "O": 0.26, "Hf": 0.03, "Y": 0.01, "V": 0.7}, "threshold_shift_V": 1.322, "largest_force_left_eV_per_angstrom": 0.102, "dopants": {"V": {"effective_coordination_number": 3.43, "oxygen_bond_angstrom": 1.701, "share_of_its_oxygens_on_Si": 0.0, "share_of_its_oxygens_on_Hf": 0.71}, "Y": {"effective_coordination_number": 4.17, "oxygen_bond_angstrom": 2.225, "share_of_its_oxygens_on_Si": 0.56, "share_of_its_oxygens_on_Hf": 0.44}}, "Si_O_Si_bridges": 45, "oxygens_on_one_Si": 6, "O_O_bonds": 0}, "structure_from_the_learned_potentials": {"cell_angstrom": [10.5, 10.5, 28.0], "elements": "Si Si O O O O O Si O O Si O O O Si O O O Si O O Si Si O O O O Si O O O O Si O Si O Si O Si O O O O O Si O Si Si Si O O Si Si O O O O O O Si O O O O O Si O Si Si O Si O O O O Hf O Hf Hf Hf O O O O O O Hf Hf Hf O O O Hf Hf Hf O O O O O Hf O O O O Hf Hf O O Hf O Hf O O O Hf Hf O O O Hf Hf O O Hf O Hf Hf O Hf O Hf O O O O O O O O O O O O O O O O Y O V V O O Y O", "tags": "000111010100000011001001000110110001111011011111100000000101101100010110222122122112112112122112112122221111222212121212121111222122111111112222111111111111", "positions_angstrom": [[7.484, 8.54, 6.115], [7.099, 0.85, 6.104], [1.597, 6.34, 5.773], [2.843, 10.316, 12.189], [5.447, 4.384, 12.06], [8.142, 0.128, 11.542], [4.735, 9.194, 8.782], [1.841, 9.196, 11.521], [6.748, 2.186, 5.238], [9.999, 1.849, 11.153], [2.865, 2.581, 6.24], [6.34, 3.605, 7.348], [8.898, 7.745, 6.162], [1.711, 3.65, 5.804], [1.023, 4.974, 6.415], [5.766, 0.5, 7.004], [2.932, 5.175, 12.112], [8.026, 4.575, 12.0], [5.43, 6.338, 5.879], [4.28, 2.982, 5.6], [6.897, 2.453, 10.915], [6.027, 9.98, 8.254], [9.657, 0.68, 7.934], [0.419, 5.441, 12.792], [5.428, 6.012, 7.494], [2.886, 7.628, 7.73], [1.308, 4.886, 8.017], [3.94, 3.981, 11.681], [1.267, 6.312, 10.355], [9.919, 5.189, 6.223], [6.653, 0.302, 9.463], [1.917, 7.74, 12.392], [6.574, 5.019, 8.131], [10.076, 2.051, 8.728], [5.82, 3.424, 5.807], [1.606, 2.909, 10.098], [6.781, 0.855, 10.967], [3.635, 2.464, 12.308], [1.576, 6.08, 11.942], [6.456, 7.503, 5.449], [5.415, 0.454, 11.78], [10.03, 4.46, 9.807], [7.07, 8.876, 7.663], [2.429, 9.152, 15.518], [6.793, 4.071, 11.17], [6.595, 4.789, 9.71], [9.112, 7.838, 14.602], [3.867, 0.978, 11.64], [9.639, 0.249, 10.873], [3.097, 2.569, 7.84], [2.08, 8.963, 5.644], [1.762, 10.338, 6.474], [2.645, 7.499, 6.125], [8.332, 1.097, 7.124], [2.472, 10.2, 7.918], [7.482, 9.965, 5.304], [10.321, 6.966, 8.174], [2.448, 8.8, 10.087], [4.007, 6.961, 5.436], [0.439, 5.69, 9.133], [3.579, 1.192, 10.041], [2.395, 1.121, 5.72], [9.53, 10.26, 9.289], [3.943, 3.797, 10.05], [0.201, 0.15, 6.804], [9.241, 6.435, 7.052], [7.943, 5.784, 7.744], [0.005, 2.896, 9.991], [3.154, 8.936, 8.652], [0.32, 9.791, 11.5], [3.038, 2.609, 9.429], [5.884, 4.93, 5.151], [5.63, 4.256, 20.832], [5.632, 7.756, 20.826], [8.158, 0.762, 21.026], [10.422, 7.812, 18.823], [8.155, 7.761, 21.023], [4.374, 0.756, 22.41], [5.498, 0.741, 18.782], [9.623, 4.258, 22.422], [2.904, 7.753, 21.017], [4.248, 9.587, 19.049], [3.821, 7.5, 17.684], [0.383, 0.769, 20.828], [1.503, 4.167, 17.072], [1.565, 5.911, 19.161], [4.375, 4.254, 22.415], [8.384, 2.634, 16.765], [2.677, 9.349, 17.6], [5.664, 2.508, 22.789], [9.333, 0.794, 16.963], [0.379, 4.256, 20.838], [9.624, 7.759, 22.41], [8.196, 5.852, 17.37], [0.173, 4.218, 18.72], [3.224, 2.502, 22.844], [1.483, 9.521, 19.214], [9.546, 2.535, 18.75], [0.415, 9.511, 22.772], [6.658, 1.112, 16.894], [1.792, 9.507, 21.305], [0.382, 7.755, 20.828], [2.908, 0.759, 21.019], [3.225, 9.504, 22.83], [9.472, 5.905, 19.002], [0.173, 0.853, 18.643], [5.615, 4.087, 18.681], [6.9, 4.162, 17.154], [8.474, 6.014, 22.843], [9.627, 0.76, 22.413], [5.634, 0.766, 20.83], [1.788, 2.506, 21.318], [0.181, 7.954, 14.395], [5.663, 9.507, 22.777], [4.299, 2.345, 18.66], [7.04, 6.009, 21.315], [2.778, 2.656, 17.401], [8.155, 4.259, 21.035], [3.964, 4.652, 17.688], [3.225, 6.009, 22.841], [5.522, 7.971, 18.607], [7.042, 9.511, 21.314], [1.593, 2.597, 19.171], [1.247, 7.772, 17.367], [8.135, 9.652, 17.287], [6.748, 2.425, 19.23], [4.372, 7.754, 22.405], [1.787, 6.003, 21.317], [8.476, 9.51, 22.841], [2.478, 6.017, 17.311], [0.414, 6.011, 22.789], [7.04, 2.51, 21.32], [4.119, 2.372, 15.724], [9.526, 9.682, 18.875], [6.842, 9.611, 19.059], [1.804, 0.826, 17.314], [6.499, 6.074, 18.935], [6.314, 8.358, 16.796], [8.746, 7.784, 17.65], [8.729, 6.388, 15.465], [8.476, 2.509, 22.849], [5.663, 6.008, 22.782], [0.416, 2.506, 22.792], [2.904, 4.255, 21.032], [4.347, 0.062, 16.885], [7.942, 7.586, 13.468], [9.467, 4.362, 17.038], [8.574, 3.032, 14.924], [9.087, 4.832, 13.753], [5.554, 0.144, 14.45], [5.182, 1.035, 15.791], [2.4, 7.871, 14.444], [4.053, 7.891, 14.011], [8.374, 9.137, 15.346], [6.237, 8.489, 14.517], [2.364, 6.407, 15.306]]}, "structure_after_r2SCAN": {"cell_angstrom": [10.5, 10.5, 28.0], "elements": "Si Si O O O O O Si O O Si O O O Si O O O Si O O Si Si O O O O Si O O O O Si O Si O Si O Si O O O O O Si O Si Si Si O O Si Si O O O O O O Si O O O O O Si O Si Si O Si O O O O Hf O Hf Hf Hf O O O O O O Hf Hf Hf O O O Hf Hf Hf O O O O O Hf O O O O Hf Hf O O Hf O Hf O O O Hf Hf O O O Hf Hf O O Hf O Hf Hf O Hf O Hf O O O O O O O O O O O O O O O O Y O V V O O Y O", "tags": "000111010100000011001001000110110001111011011111100000000101101100010110222122122112112112122112112122221111222212121212121111222122111111112222111111111111", "positions_angstrom": [[7.484, 8.54, 6.115], [7.099, 0.85, 6.104], [1.597, 6.34, 5.773], [2.837, 10.41, 12.195], [5.475, 4.424, 12.058], [8.127, 0.165, 11.552], [4.735, 9.194, 8.782], [1.862, 9.274, 11.503], [6.748, 2.186, 5.238], [9.996, 1.856, 11.149], [2.865, 2.581, 6.24], [6.34, 3.605, 7.348], [8.898, 7.745, 6.162], [1.711, 3.65, 5.804], [1.023, 4.974, 6.415], [5.766, 0.5, 7.004], [2.976, 5.229, 12.127], [8.033, 4.751, 11.996], [5.43, 6.338, 5.879], [4.28, 2.982, 5.6], [6.952, 2.519, 10.926], [6.027, 9.98, 8.254], [9.657, 0.68, 7.934], [0.519, 5.795, 12.857], [5.428, 6.012, 7.494], [2.886, 7.628, 7.73], [1.308, 4.886, 8.017], [3.967, 4.035, 11.673], [1.324, 6.353, 10.354], [9.919, 5.189, 6.223], [6.631, 0.333, 9.465], [2.174, 7.859, 12.334], [6.574, 5.019, 8.131], [10.076, 2.051, 8.728], [5.82, 3.424, 5.807], [1.62, 2.871, 10.1], [6.79, 0.922, 10.952], [3.664, 2.524, 12.309], [1.717, 6.255, 11.947], [6.456, 7.503, 5.449], [5.444, 0.514, 11.811], [10.079, 4.474, 9.837], [7.07, 8.876, 7.663], [3.0, 9.882, 15.415], [6.829, 4.141, 11.179], [6.591, 4.818, 9.711], [9.665, 8.52, 14.504], [3.898, 1.043, 11.643], [9.632, 0.265, 10.871], [3.097, 2.569, 7.84], [2.08, 8.963, 5.644], [1.762, 10.338, 6.474], [2.645, 7.499, 6.125], [8.332, 1.097, 7.124], [2.472, 10.2, 7.918], [7.482, 9.965, 5.304], [10.321, 6.966, 8.174], [2.433, 8.878, 10.067], [4.007, 6.961, 5.436], [0.471, 5.713, 9.147], [3.647, 1.239, 10.045], [2.395, 1.121, 5.72], [9.501, 10.267, 9.292], [3.93, 3.85, 10.044], [0.201, 0.15, 6.804], [9.241, 6.435, 7.052], [7.943, 5.784, 7.744], [0.022, 2.895, 9.99], [3.154, 8.936, 8.652], [0.327, 9.814, 11.479], [3.058, 2.634, 9.425], [5.884, 4.93, 5.151], [6.313, 5.104, 20.762], [6.315, 8.605, 20.756], [8.84, 1.611, 20.957], [11.103, 8.611, 18.754], [8.837, 8.609, 20.954], [5.056, 1.605, 22.34], [6.168, 1.558, 18.708], [10.306, 5.107, 22.352], [3.586, 8.602, 20.947], [4.917, 10.432, 18.933], [4.488, 8.313, 17.602], [1.066, 1.618, 20.758], [2.136, 5.001, 17.015], [2.221, 6.759, 19.097], [5.058, 5.103, 22.345], [8.944, 3.414, 16.85], [3.332, 10.172, 17.485], [6.346, 3.357, 22.72], [9.963, 1.594, 16.926], [1.062, 5.105, 20.769], [10.306, 8.608, 22.34], [8.829, 6.658, 17.321], [0.823, 5.038, 18.659], [3.907, 3.351, 22.774], [2.17, 10.355, 19.135], [10.234, 3.329, 18.747], [1.098, 10.36, 22.703], [7.277, 1.907, 16.874], [2.474, 10.356, 21.235], [1.064, 8.604, 20.758], [3.59, 1.608, 20.949], [3.907, 10.353, 22.761], [10.123, 6.732, 18.951], [0.837, 1.642, 18.572], [6.243, 4.918, 18.629], [7.49, 5.015, 17.106], [9.156, 6.863, 22.773], [10.31, 1.609, 22.343], [6.317, 1.615, 20.76], [2.47, 3.355, 21.248], [0.737, 8.667, 14.304], [6.346, 10.356, 22.707], [4.973, 3.151, 18.566], [7.722, 6.857, 21.245], [3.432, 3.498, 17.327], [8.838, 5.108, 20.966], [4.585, 5.463, 17.656], [3.908, 6.858, 22.771], [6.178, 8.803, 18.522], [7.725, 10.36, 21.244], [2.284, 3.437, 19.103], [1.922, 8.59, 17.3], [8.805, 10.411, 17.178], [7.436, 3.273, 19.141], [5.055, 8.602, 22.335], [2.47, 6.852, 21.248], [9.159, 10.358, 22.772], [3.128, 6.842, 17.242], [1.096, 6.86, 22.719], [7.722, 3.359, 21.25], [4.795, 3.205, 15.663], [10.194, 10.47, 18.802], [7.521, 10.43, 18.982], [2.464, 1.652, 17.237], [7.158, 6.92, 18.884], [6.962, 9.188, 16.72], [9.496, 8.577, 17.492], [9.218, 7.112, 15.383], [9.158, 3.358, 22.779], [6.346, 6.856, 22.712], [1.098, 3.355, 22.722], [3.586, 5.104, 20.962], [4.981, 0.832, 16.696], [8.478, 8.269, 13.37], [10.062, 5.137, 17.023], [8.919, 3.722, 14.99], [9.125, 5.41, 13.661], [6.313, 1.016, 14.351], [5.854, 1.864, 15.7], [2.941, 8.597, 14.336], [4.566, 8.655, 13.817], [8.969, 9.868, 15.215], [6.816, 9.302, 14.336], [2.992, 7.162, 15.235]]}, "run_times": ["melt and quench of 2 cells with the learned potential PET-MAD, 64 runs (156 atoms): 1,928 to 7,287 s each on 4 vCPUs (AMD EPYC, Intel Xeon).", "r²SCAN relaxation, 128 runs (156 atoms): 80 to 894 s each on 16 vCPUs (AMD EPYC, Intel Xeon).", "HSE06 single point, 4 runs (156 atoms): 507 to 569 s each on 16 vCPUs (AMD EPYC)."]}